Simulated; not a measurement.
{"material": "monolayer WSe₂ on NbS₂", "family": "contacts to monolayer semiconductors", "design": {"channel": "WSe2", "contact": "NbS2", "face": null}, "system": "monolayer WSe₂ on NbS₂", "channel": "WSe₂", "contact": "NbS₂", "contact_structure": "2H", "contact_face": "(0001)", "method": "One unstrained sheet on a slab of the contact, relaxed in r²SCAN+rVV10 by our DFT code, with 0.1 eV of Gaussian smearing, from a structure that the learned potential PET-MAD had chosen and relaxed. The free sheet's HSE06 band edges, with spin–orbit shifts from r²SCAN in VASP, are placed by the electrostatic potential at the sheet's innermost atoms. The values are the cells' weighted mean.", "check_against_measurements": {"summary": "Against published spectra of 18 monolayers on clean conductors (such as those of Bruix et al.), hole barriers were 0.20 eV off (root mean square, and 0.64 at worst), and the change from one channel to another 0.13 eV off, while three monolayer transistors' electron barriers (Xing et al. and Liu et al.) were 0.16 to 0.63 eV under the calculated ones. The change from one contact to another is much less sure: in those spectra it was 0.23 eV off, no better than predicting no change (0.20), and in devices, mostly of thicker flakes that were calculated as one sheet, it was 0.34 eV off against 0.42, a gain that rests on one laboratory's series, with only 5 of 14 large calculated changes measured at half their size or more. One more measured contact gave no result, as its relaxation didn't settle. A later comparison, with one spectrum each of MoSSe, WSSe, PtTe₂, phosphorene, arsenene and PbI₂ (such as that of Sakano et al.), was worse: their hole barriers were 0.38 eV off (0.73 for phosphorene), and a change of channel 0.41 eV, against 0.73 for predicting none. Beyond those, only the dichalcogenides of Mo and W, PtSe₂, InSe and GaSe were compared. The other properties, the metallic compounds and most of the other contacts weren't.", "properties": {"electron barrier": {"bar": "missed, with an error of 0.23 eV in a change of contact in spectra, against 0.20 for predicting no change, though it met the bar in devices and, over all the spectra, for a change of channel", "least_change_taken_as_resolved": "0.45 eV"}, "hole barrier": {"bar": "missed, with an error of 0.23 eV in a change of contact in spectra, against 0.20 for predicting no change, though it met the bar in devices and, over all the spectra, for a change of channel", "least_change_taken_as_resolved": "0.45 eV"}}, "failed": {"a barrier's change between two contacts, against spectra": "an error in a change of 0.23 eV, against a bar of 0.40 and 0.20 for predicting no change, though it beat that against devices"}}, "limits": "This is an ideal, clean and static contact to an undoped sheet, unlike a metal that is evaporated straight onto one. The free sheet's edges are moved rigidly, which leaves out the contact's screening of the gap and the mixing of their states. Barriers read from transistors can be far lower. Only pure Fe, Co and Ni have spin, and no charge density wave is looked for. The sheet can shift one thin slab's work function by up to about 0.3 eV.", "caution": "Some of these results are doubtful; see the notes after them.", "definitions": "The electron barrier is the sheet's conduction edge less the Fermi level, and the hole barrier the Fermi level less its valence edge. The spacing is between the two facing planes of atoms. The work of separation parts the two without letting either relax.", "free_sheet": {"structure": "2H", "lattice_A": [3.299, 3.299], "ionisation_energy_eV": 5.229, "electron_affinity_eV": 3.48}, "values": {"electron_barrier_eV": 1.906, "hole_barrier_eV": -0.157, "work_function_of_slab_underside_eV": 6.292, "vacuum_level_change_on_adding_sheet_eV": -0.891, "rigid_work_of_separation_J_per_m2": 0.379, "spacing_between_outer_planes_A": 3.175}, "cells": [{"contact_thickness": "2 layers", "contact_strains": [-0.012, -0.012], "area_A2": 9.42, "weight": 0.702, "values": {"electron_barrier_eV": 1.909, "hole_barrier_eV": -0.159, "work_function_of_slab_underside_eV": 6.27, "vacuum_level_change_on_adding_sheet_eV": -0.866, "rigid_work_of_separation_J_per_m2": 0.404, "spacing_between_outer_planes_A": 3.105}, "largest_force_eV_per_A": 0.005, "structure_from_learned_potential": {"cell_A": [[3.299, 0.0, 0.0], [-1.649, 2.857, 0.0], [0.0, 0.0, 29.805]], "symbols": ["W", "Se", "Se", "S", "Nb", "S", "S", "Nb", "S"], "positions_A": [[3.202, 1.929, 21.139], [3.203, 3.833, 22.806], [3.204, 3.833, 19.474], [-0.082, 0.044, 16.38], [1.568, 0.992, 14.808], [-0.084, 0.038, 13.243], [0.0, 1.904, 10.138], [1.649, 0.952, 8.573], [0.0, 1.904, 7.0]]}, "structure_after_dft": {"cell_A": [[3.299, 0.0, 0.0], [-1.649, 2.857, 0.0], [0.0, 0.0, 29.805]], "symbols": ["W", "Se", "Se", "S", "Nb", "S", "S", "Nb", "S"], "positions_A": [[3.215, 1.933, 21.081], [3.215, 3.837, 22.747], [3.216, 3.837, 19.416], [-0.05, 0.018, 16.31], [1.6, 0.971, 14.74], [-0.048, 0.018, 13.179], [0.0, 1.904, 10.264], [1.649, 0.952, 8.704], [0.0, 1.904, 7.132]]}}, {"contact_thickness": "2 layers", "contact_strains": [0.0283, 0.0283], "area_A2": 122.51, "weight": 0.298, "values": {"electron_barrier_eV": 1.9, "hole_barrier_eV": -0.15, "work_function_of_slab_underside_eV": 6.344, "vacuum_level_change_on_adding_sheet_eV": -0.952, "rigid_work_of_separation_J_per_m2": 0.32, "spacing_between_outer_planes_A": 3.338}, "largest_force_eV_per_A": 0.038, "structure_from_learned_potential": {"cell_A": [[-3.299, 11.427, 0.0], [-8.247, -8.57, 0.0], [0.0, 0.0, 29.792]], "symbols": ["W", "Se", "Se", "W", "Se", "Se", "W", "Se", "Se", "W", "Se", "Se", "W", "Se", "Se", "W", "Se", "Se", "W", "Se", "Se", "W", "Se", "Se", "W", "Se", "Se", "W", "Se", "Se", "W", "Se", "Se", "W", "Se", "Se", "W", "Se", "Se", "S", "S", "S", "S", "S", "S", "S", "S", "S", "S", "S", "S", "Nb", "Nb", "Nb", "Nb", "Nb", "Nb", "Nb", "Nb", "Nb", "Nb", "Nb", "Nb", "S", "S", "S", "S", "S", "S", "S", "S", "S", "S", "S", "S", "S", "S", "S", "S", "S", "S", "S", "S", "S", "S", "S", "S", "Nb", "Nb", "Nb", "Nb", "Nb", "Nb", "Nb", "Nb", "Nb", "Nb", "Nb", "Nb", "S", "S", "S", "S", "S", "S", "S", "S", "S", "S", "S", "S"], "positions_A": [[-13.916, -0.488, 21.126], [-13.915, 1.421, 22.786], [-13.911, 1.412, 19.454], [-15.564, 2.373, 21.119], [-15.572, 4.276, 22.783], [-15.568, 4.274, 19.447], [-17.224, 5.224, 21.116], [-17.224, 7.126, 22.788], [-17.232, 7.127, 19.457], [-12.27, 2.373, 21.115], [-12.275, 4.277, 22.784], [-12.272, 4.282, 19.448], [-13.924, 5.229, 21.116], [-13.921, 7.133, 22.783], [-13.925, 7.129, 19.447], [-15.575, 8.077, 21.12], [-15.564, 9.985, 22.784], [-15.573, 9.974, 19.452], [-10.63, 5.236, 21.121], [-10.628, 7.14, 22.786], [-10.618, 7.145, 19.456], [-12.276, 8.089, 21.114], [-12.272, 9.994, 22.775], [-12.268, 9.989, 19.439], [-13.922, 10.939, 21.108], [-13.921, 12.843, 22.776], [-13.924, 12.844, 19.441], [-7.33, 5.225, 21.129], [-7.324, 7.134, 22.792], [-7.321, 7.132, 19.472], [-8.973, 8.092, 21.126], [-8.974, 9.999, 22.783], [-8.958, 9.993, 19.452], [-10.622, 10.945, 21.108], [-10.629, 12.845, 22.777], [-10.626, 12.85, 19.442], [-12.278, 13.8, 21.11], [-12.281, 15.7, 22.786], [-12.282, 15.715, 19.456], [-0.004, 0.009, 16.113], [-1.662, 5.731, 16.111], [-2.482, 2.392, 16.119], [-3.327, -0.942, 16.104], [-4.138, -4.275, 16.073], [-4.139, 8.127, 16.098], [-4.947, 4.789, 16.098], [-5.78, 1.436, 16.112], [-6.625, -1.91, 16.098], [-7.426, -5.245, 16.1], [-8.233, 3.813, 16.094], [-9.078, 0.487, 16.109], [-1.933, 0.486, 14.586], [-3.578, 6.208, 14.573], [-4.401, 2.867, 14.583], [-5.238, -0.469, 14.576], [-6.064, -3.807, 14.562], [-2.76, -2.84, 14.564], [-6.871, 5.244, 14.561], [-7.696, 1.908, 14.572], [-8.535, -1.422, 14.571], [-1.108, 3.815, 14.583], [-6.874, -7.142, 14.574], [-2.755, 9.538, 14.573], [-0.015, 0.008, 13.054], [-1.661, 5.714, 13.053], [-2.483, 2.385, 13.06], [-3.313, -0.938, 13.052], [-4.135, -4.28, 13.038], [-4.133, 8.107, 13.047], [-4.948, 4.766, 13.048], [-5.776, 1.435, 13.054], [-6.613, -1.9, 13.047], [-7.439, -5.242, 13.049], [-8.253, 3.809, 13.045], [-9.081, 0.482, 13.05], [-1.374, -1.428, 10.052], [-3.024, 4.285, 10.052], [-3.849, 0.952, 10.052], [-4.673, -2.381, 10.052], [-5.498, -5.714, 10.052], [-5.498, 6.666, 10.052], [-6.323, 3.333, 10.052], [-7.147, 0.0, 10.052], [-7.972, -3.333, 10.052], [-0.55, 1.904, 10.052], [-9.621, 2.381, 10.052], [-2.199, 7.618, 10.052], [-1.924, 0.476, 8.532], [-3.574, 6.19, 8.532], [-4.398, 2.857, 8.532], [-5.223, -0.476, 8.532], [-6.048, -3.809, 8.532], [-2.749, -2.857, 8.532], [-6.872, 5.238, 8.532], [-7.697, 1.904, 8.532], [-8.522, -1.428, 8.532], [-1.1, 3.809, 8.532], [-6.872, -7.142, 8.532], [-2.749, 9.523, 8.532], [-1.374, -1.428, 7.0], [-3.024, 4.285, 7.0], [-3.849, 0.952, 7.0], [-4.673, -2.381, 7.0], [-5.498, -5.714, 7.0], [-5.498, 6.666, 7.0], [-6.323, 3.333, 7.0], [-7.147, 0.0, 7.0], [-7.972, -3.333, 7.0], [-0.55, 1.904, 7.0], [-9.621, 2.381, 7.0], [-2.199, 7.618, 7.0]]}, "structure_after_dft": {"cell_A": [[-3.299, 11.427, 0.0], [-8.247, -8.57, 0.0], [0.0, 0.0, 29.792]], "symbols": ["W", "Se", "Se", "W", "Se", "Se", "W", "Se", "Se", "W", "Se", "Se", "W", "Se", "Se", "W", "Se", "Se", "W", "Se", "Se", "W", "Se", "Se", "W", "Se", "Se", "W", "Se", "Se", "W", "Se", "Se", "W", "Se", "Se", "W", "Se", "Se", "S", "S", "S", "S", "S", "S", "S", "S", "S", "S", "S", "S", "Nb", "Nb", "Nb", "Nb", "Nb", "Nb", "Nb", "Nb", "Nb", "Nb", "Nb", "Nb", "S", "S", "S", "S", "S", "S", "S", "S", "S", "S", "S", "S", "S", "S", "S", "S", "S", "S", "S", "S", "S", "S", "S", "S", "Nb", "Nb", "Nb", "Nb", "Nb", "Nb", "Nb", "Nb", "Nb", "Nb", "Nb", "Nb", "S", "S", "S", "S", "S", "S", "S", "S", "S", "S", "S", "S"], "positions_A": [[-13.915, -0.487, 21.086], [-13.913, 1.422, 22.743], [-13.91, 1.412, 19.412], [-15.562, 2.373, 21.076], [-15.569, 4.277, 22.738], [-15.568, 4.273, 19.402], [-17.222, 5.223, 21.073], [-17.223, 7.124, 22.746], [-17.233, 7.128, 19.417], [-12.267, 2.375, 21.071], [-12.275, 4.278, 22.739], [-12.272, 4.284, 19.402], [-13.922, 5.229, 21.071], [-13.921, 7.131, 22.74], [-13.926, 7.131, 19.402], [-15.574, 8.076, 21.078], [-15.562, 9.984, 22.742], [-15.573, 9.976, 19.416], [-10.628, 5.236, 21.079], [-10.628, 7.142, 22.744], [-10.619, 7.147, 19.418], [-12.277, 8.09, 21.072], [-12.27, 9.994, 22.735], [-12.269, 9.99, 19.397], [-13.919, 10.941, 21.068], [-13.92, 12.845, 22.735], [-13.923, 12.846, 19.398], [-7.329, 5.226, 21.088], [-7.322, 7.134, 22.753], [-7.321, 7.133, 19.432], [-8.97, 8.093, 21.086], [-8.97, 10.0, 22.742], [-8.959, 9.993, 19.411], [-10.621, 10.944, 21.068], [-10.627, 12.845, 22.735], [-10.627, 12.849, 19.401], [-12.276, 13.8, 21.07], [-12.281, 15.702, 22.745], [-12.281, 15.715, 19.416], [0.016, -0.005, 16.066], [-1.658, 5.71, 16.064], [-2.476, 2.391, 16.074], [-3.328, -0.958, 16.057], [-4.13, -4.275, 16.026], [-4.128, 8.109, 16.115], [-4.922, 4.775, 16.053], [-5.773, 1.429, 16.129], [-6.602, -1.918, 16.05], [-7.416, -5.254, 16.118], [-8.237, 3.794, 16.048], [-9.073, 0.488, 16.058], [-1.923, 0.469, 14.55], [-3.59, 6.263, 14.54], [-4.447, 2.811, 14.554], [-5.25, -0.411, 14.543], [-6.104, -3.864, 14.53], [-2.68, -2.864, 14.532], [-6.867, 5.232, 14.525], [-7.623, 1.886, 14.537], [-8.524, -1.43, 14.53], [-1.031, 3.794, 14.555], [-6.886, -7.084, 14.541], [-2.801, 9.477, 14.54], [0.011, -0.0, 13.04], [-1.66, 5.697, 13.039], [-2.477, 2.392, 13.054], [-3.315, -0.953, 13.037], [-4.128, -4.27, 13.024], [-4.123, 8.1, 12.968], [-4.923, 4.758, 13.034], [-5.764, 1.432, 12.978], [-6.585, -1.908, 13.03], [-7.431, -5.247, 12.974], [-8.256, 3.796, 13.028], [-9.076, 0.493, 13.036], [-1.374, -1.428, 10.107], [-3.024, 4.285, 10.107], [-3.849, 0.952, 10.107], [-4.673, -2.381, 10.107], [-5.498, -5.714, 10.107], [-5.498, 6.666, 10.107], [-6.323, 3.333, 10.107], [-7.147, 0.0, 10.107], [-7.972, -3.333, 10.107], [-0.55, 1.904, 10.107], [-9.621, 2.381, 10.107], [-2.199, 7.618, 10.107], [-1.924, 0.476, 8.588], [-3.574, 6.19, 8.588], [-4.398, 2.857, 8.588], [-5.223, -0.476, 8.588], [-6.048, -3.809, 8.588], [-2.749, -2.857, 8.588], [-6.872, 5.238, 8.588], [-7.697, 1.904, 8.588], [-8.522, -1.428, 8.588], [-1.1, 3.809, 8.588], [-6.872, -7.142, 8.588], [-2.749, 9.523, 8.588], [-1.374, -1.428, 7.057], [-3.024, 4.285, 7.057], [-3.849, 0.952, 7.057], [-4.673, -2.381, 7.057], [-5.498, -5.714, 7.057], [-5.498, 6.666, 7.057], [-6.323, 3.333, 7.057], [-7.147, 0.0, 7.057], [-7.972, -3.333, 7.057], [-0.55, 1.904, 7.057], [-9.621, 2.381, 7.057], [-2.199, 7.618, 7.057]]}}], "notes_on_the_results": {"notes": ["in the second cell, the contact's top layer has distorted, by up to 0.08 Å, as in a charge density wave that fits this cell or by the sheet's pull, while the slab's bottom was held flat, so the barriers and the step in the vacuum level include any change that this makes in the contact", "in the slab's own method the sheet's valence edge lies at +0.04 eV from the Fermi level, so with 0.1 eV of smearing holes enter that band and hold the Fermi level there; the hole barrier uses HSE06's edge with its spin–orbit shift, which lies at +0.12 eV from that one", "a negative hole barrier means that there is none, and its size is overstated, by up to 0.12 eV, since in the slab's own method, which has no spin–orbit coupling, that band begins to fill so much later"]}, "run_times": ["starting structure from the learned potential PET-MAD, 2 runs (9 to 111 atoms): 20 to 36 s each on 16 vCPUs (AMD EPYC, Intel Xeon).", "r²SCAN+rVV10 relaxation in our DFT code (9 atoms): 27 s on 16 vCPUs (AMD EPYC).", "r²SCAN+rVV10 single point in our DFT code (9 atoms): 22 s on 16 vCPUs (Intel Xeon).", "r²SCAN+rVV10 single points on the whole and its two parts in our DFT code (9 atoms): 43 s on 16 vCPUs (Intel Xeon).", "r²SCAN+rVV10 relaxation in our DFT code (111 atoms): 1,169 s on 60 vCPUs (AMD EPYC).", "r²SCAN+rVV10 single point in our DFT code (111 atoms): 173 s on 60 vCPUs (AMD EPYC).", "r²SCAN+rVV10 single points on the whole and its two parts in our DFT code (111 atoms): 132 s on 60 vCPUs (AMD EPYC)."]}